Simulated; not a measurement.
{"formula": "La2RuAg", "space_group": "P4/mmm", "property": "optical response and colour of a metal", "method": {"name": "r²SCAN", "program": "dft", "known_error": "In our tests on 21 metals, its reflectance near 633 nm missed the measured one by 4 percentage points in the median, but by 19 to 28 in copper, TiN and AuAl₂, and in an earlier test by 38 in VN."}, "notes": ["The spectrum is that of independent particles, without local fields or spin–orbit coupling. The free electrons' damping isn't calculated, but taken as 0.1 eV. The transitions between bands are smeared by 0.1 eV, and their lifetimes, which would smooth peaks and dips, are left out.", "A reflectance is a flat surface's at normal incidence, and the colour is that of its mirror reflection in daylight. They and ε are means over polarisations. The film is free-standing and has that mean ε, and the sunlight is AM1.5G. The sphere is far smaller than the wavelength, and a value for a range is a mean over photon energy. The dip is the lowest clear local minimum from 390 to 750 nm, and its place is only rough.", "r²SCAN puts the filled d bands of Ag too high, so any transitions from them begin too low, in a true metal by some tenths of an eV. r²SCAN misplaces the f levels of La, so the transitions from or to them are unreliable.", "The lowest plasmon is taken as the first energy at which ε₁ rises through zero with an ε₂ under 2, or under 5 if that zero is sharp. The strongest peak of energy loss can lie far higher. Over 8 eV ε₁ often grazes zero, so the plasmon can be many eV wide, and another zero could have counted. Its energy hasn't been tested against measurement."], "values": {"unscreened_plasma_energy_of_free_electrons_eV": 4.18, "least_unscreened_plasma_energy_over_polarisations_eV": 3.46, "polarisation_of_plasmon_and_onset": "across c", "lowest_plasmon_eV": 10.99, "interband_onset_eV": null, "reflectance_percent": {"450 nm": 55, "550 nm": 54, "633 nm": 51, "650 nm": 51}, "permittivity_at_633_nm": {"ε1": 5.4, "ε2": 20}, "dip_in_reflectance": {"wavelength_nm": 650, "reflectance_percent": 51}, "interband_ε2": {"0.5 eV": 52, "0.75 eV": 31, "1 eV": 29, "1.25 eV": 27, "1.5 eV": 20, "2 eV": 21, "3 eV": 15, "5 eV": 6.2}, "colour_CIELAB": {"L*": 79, "a*": -3, "b*": -2, "C*": 3}, "sunlight_absorbed_by_an_opaque_piece_percent": 42, "daylight_through_a_10_nm_film_percent": 19, "width_of_hyperbolic_range_eV": 0.0, "absorption_of_a_small_sphere_in_water_um2_per_um3": {"400 to 700 nm": 14, "700 to 1350 nm": 5.6}, "mean_interband_ε2_from_800_to_2500_nm": 30}, "structure": {"cell": {"a": 3.536, "c": 7.987}, "sites": [["La", "2g", 0, 0, 0.2211], ["Ru", "1c", 0.5, 0.5, 0], ["Ag", "1d", 0.5, 0.5, 0.5]], "relaxed_in": "r²SCAN", "starting_structure": "a guess, made by putting other elements into a known structure and scaling its cell"}, "ground_state": {"method": "r²SCAN", "program": "dft", "energy_above_hull_meV_per_atom": 39, "magnetic_order": "none"}, "notes_on_the_results": {"notes": ["The free electrons' plasma energy is 4.18 eV (4.5 across c and 3.5 along c). The plasmon is given for light polarised across c, where the crystal conducts best. That polarisation's ε₁ first rises through zero at 1.84 eV, but with an ε₂ of 17 that is too damped to count as a plasmon. The lowest zero that is sharp, or has little loss, is the plasmon at 10.99 eV.", "Up to 8 eV, the mean ε₂ of the transitions between bands has a local peak of 23 at 2.3 eV. For light polarised across c, the ε₂ of the transitions between bands is already over 1 at 0.3 eV, the lowest energy that is looked at, so no onset is given. A clear window, in which it stays under 1 just above the plasmon, is looked for only where the plasmon lies under 5 eV.", "At 633 nm, depending on the polarisation, it reflects 50% across c and 53% along c, a contrast of 2 points by the unrounded values.", "The absorption of a small sphere of it in water has no strong, clear peak between 0.5 and 5 eV, but rises to 82 μm² per μm³ by 5 eV. The sphere's plasmon needs ε₁ near −3.5 and a small ε₂.", "From 0.61 eV to 1.84 eV, ε₁ is negative for one polarisation and positive for another, and that is the widest of several such stretches. But to count as hyperbolic it has to be larger in size than ε₂ in both, and no such range is 0.05 eV wide. Within that stretch it comes nearest at 0.83 eV, where ε is −25 + 36i across c and 14 + 20i along c."]}, "run_times": {"this_property": ["r²SCAN single point with independent-particle optics (4 atoms, 576 k-points, 88 bands, k·p interpolation between the k-points): 65 s on 4 vCPUs (Intel Xeon)."]}}